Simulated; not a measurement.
{"formula": "MgAl2SiN4", "space_group": "I-42m", "property": "surface energy and band edges", "of": {"face": "(1 1 0)", "terminations": ["MgSiN2, with N at 1.40 Å beneath it as cut", "N, with 2 Al at 0.18 Å beneath it as cut"]}, "method": {"name": "r²SCAN on a slab, with HSE06 for the band edges that are marked so", "program": "dft", "known_error": "In our tests on ten faces, ionisation energies were on average 0.4 eV off in HSE06 and 0.8 in r²SCAN, and up to 1.1 and 1.7 too low (MgO), and seven faces' affinities 0.3 and 0.4 eV off on average, and up to 0.9 and 1.2; the surface energy is untested."}, "notes": ["The band edges are the crystal's own, and leave out the face's states in the gap, which either side may hold.", "The cut breaks 7.5 Al–N (1.90 Å), 3.8 Mg–N (2.06 Å) and 3.8 Si–N (1.75 Å) bonds per nm², for the two new faces together.", "The slab's two sides differ, so its energy and stress are their means, and any pair of numbers is in the order of the terminations.", "The slab is bare and stoichiometric. A learned potential (PET-OMat) chose its cut and starting positions, from which r²SCAN relaxed it, with its middle held. A reconstruction may have been missed.", "The remaining notes are on the crystal's structure and ground state.", "The gap in r²SCAN is typically 20 to 30% too narrow, by our tests."], "values": {"mean_surface_energy_J_per_m2": 2.37, "ionisation_energy_eV": [5.71, 6.5], "electron_affinity_eV": [1.9, 2.69], "ionisation_energy_hse06_eV": [6.26, 7.04], "electron_affinity_hse06_eV": [1.78, 2.56], "filled_surface_states_above_valence_top_eV": 0.6, "mean_tensile_surface_stress_averaged_over_directions_N_per_m": -0.4, "outer_atoms_move_out_from_slab_middle_A": [{"N": -0.05, "Si": -0.29, "Mg": 0.0}, {"N": 0.01}]}, "structure": {"cell": {"a": 4.466, "c": 8.417}, "sites": [["Mg", "2a", 0, 0, 0], ["Al", "4d", 0, 0.5, 0.25], ["Si", "2b", 0, 0, 0.5], ["N", "8i", 0.2211, 0.2211, 0.3737]], "relaxed_in": "r²SCAN", "starting_structure": "a calculated one from the Alexandria database", "slab": {"atoms": 48, "thickness_A": 18.9, "surface_cell": {"a": 5.26, "b": 5.26, "gamma": 106.2}}}, "ground_state": {"method": "r²SCAN", "program": "dft", "energy_above_hull_meV_per_atom": 43, "magnetic_order": "none"}, "run_times": {"this_property": ["The learned potential PET-OMat, first guess at the structure, which DFT may not use (8 atoms): 8 s on 4 vCPUs (AMD EPYC).", "The learned potential PET-OMat, screening and relaxations of candidate slabs, 4 runs (at most 128 atoms): from 66 s (1 face) to 9.6 min (13 faces) on 16 vCPUs, summing to 14 min.", "r²SCAN single point, 7 runs (cell with vacuum): from 14 s (48 atoms, 16 k-points) to 1.8 min (40 atoms, 143 k-points) on 16 vCPUs (AMD EPYC), summing to 4.2 min.", "r²SCAN single point, 8 runs: from 7 s (8 atoms, 150 k-points) to 71 s (8 atoms, 2,431 k-points) on 4 vCPUs (AMD EPYC), summing to 3.8 min.", "r²SCAN single point, 6 runs: from 3 s (8 atoms, 128 k-points) to 44 s (56 atoms, 10 k-points, cell with vacuum) on 4 vCPUs, summing to 1.9 min.", "r²SCAN relaxation in a fixed cell (32 atoms, 16 k-points, cell with vacuum, 5 steps): 29 s on 4 vCPUs (Intel Xeon 6975P-C).", "r²SCAN relaxation in a fixed cell, 2 runs (8 k-points, cell with vacuum): 22 s (48 atoms, 6 steps) and 26 s (56 atoms, 5 steps) on 16 vCPUs (Intel Xeon).", "r²SCAN relaxation in a fixed cell, 3 runs (cell with vacuum): from 19 s (48 atoms, 16 k-points, 4 steps) to 34 s (80 atoms, 8 k-points, 6 steps) on 16 vCPUs (AMD EPYC), summing to 83 s.", "r²SCAN single point with band energies, 3 runs (cell with vacuum): from 31 s (48 atoms, 16 k-points, bands at 24 k-points) to 62 s (88 atoms, 10 k-points, bands at 21 k-points) on 16 vCPUs (AMD EPYC), summing to 2.5 min.", "r²SCAN single point with band energies (8 atoms, 75 k-points, bands at 1 k-point): 5 s on 4 vCPUs (AMD EPYC).", "HSE06 single point with band energies (8 atoms, 75 k-points, bands at 4 k-points): 7 s on 16 vCPUs (AMD EPYC).", "HSE06 single point, 3 runs (cell with vacuum): from 21 s (32 atoms, 9 k-points) to 55 s (48 atoms, 6 k-points) on 16 vCPUs (AMD EPYC), summing to 1.8 min.", "Together these used 7.1 vCPU-hours.", "These runs were for 5 cuts of its faces together."]}}